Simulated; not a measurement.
{"title": "Sb in place of N, by its depth in H-covered AlN(0001)", "sort": "surface segregation", "process": "epitaxy on AlN from the vapour, or its doping, pretreatment or contamination", "equation": "Sb (deep) + N (shallow) → Sb (shallow) + N (deep)", "surface": "H-covered AlN(0001): the face that ends in Al. Three top atoms in four bear H.", "series": [{"series": "surface segregation, as the crystal changes (dopant: Sb; its sublattice: anion sites; face: (0001); cover: H; with one top atom in four uncovered)", "what_changes": "the crystal", "here": "AlN"}, {"series": "surface segregation, as the dopant changes (its sublattice: anion sites; crystal: AlN; face: (0001); cover: H; with one top atom in four uncovered)", "what_changes": "the dopant", "here": "Sb"}, {"series": "surface segregation, as the face changes (dopant: Sb; its sublattice: anion sites; crystal: AlN; cover: H)", "what_changes": "the face", "here": "(0001), with one top atom in four uncovered"}], "method": {"slab": "The slab has 10 atomic layers, and was built at the bulk's r²SCAN+rVV10 lattice constants. Its lowest two layers are held, as is the underside's ending of H on three dangling bonds in four and BF₃ on the fourth. The top's reconstruction and cover were chosen, and weren't tested against others. The dopant was relaxed from the lattice's sites. No other form, such as an interstitial, was searched for. For this record DFT relaxed all but the 45 held atoms of the slab's 150 (Al₆₀B₃SbN₅₉H₁₈F₉), in a periodic cell of 10.75 by 10.75 Å at 120° (1.00 nm²) that is 27.5 Å high. Any DFT that went into making the slab beforehand, as for its lattice constants, was done in our DFT code, another plane-wave PAW code.", "dft": "Plane-wave PAW DFT in VASP 6.6.1, with a cutoff of 500 eV, a 2×2 mesh of k-points shifted from Γ by 0.5 and 0.5 of a step, Gaussian smearing of 0.02 eV and a dipole correction. The PAW datasets are VASP's Al, B_GW, F_GW_new, H_GW, N_GW_new and Sb_GW, whose projectors are applied in real space on slabs. Structures were converged on r²SCAN+rVV10's own forces, to 0.03 eV/Å unless a doubt says otherwise, by our optimiser, in which a learned potential only chooses the next point. Each energy is then a single point from a fresh start, with its total moment held at a whole number. Where a closed shell on a slab had orbitals that polarise easily, or a narrow gap, a start with opposed moments was tried too, and a triplet if that won, if the gap was narrow or, in r²SCAN+rVV10, if one atom had filled and empty levels close together. A molecule with a small gap was tried at other total moments. Other methods began from r²SCAN+rVV10's moments, and on a slab kept an open shell's total. The lowest state is given, and that search can miss a lower one. The values in HSE06-D3(BJ), rev-vdW-DF2 and RPBE are such single points on r²SCAN+rVV10's structures, and not those methods' own minima or saddles. RPBE has no dispersion term, so can put a state that dispersion binds, as it does a large adsorbed molecule, far too high. Short launches in RPBE start each run, seed its spins, and print the charges of r²SCAN+rVV10's orbitals, which they then hold still. Their energies and forces, of which VASP can warn, aren't used.", "search": "Each slab was relaxed by DFT from the built lattice, with no search for rebuilt forms, so a lower form may exist."}, "known_errors": ["This sort of step missed our check against measurements. Against 6 measured segregation enthalpies on Si(001) and Ge(001), r²SCAN+rVV10 was off by 0.29 eV on average (53% of their mean size), and too low in 4. On the same structures the error was 0.30 eV (53%) in HSE06-D3(BJ), 0.26 eV (47%) in rev-vdW-DF2, 0.28 eV (51%) in RPBE. Of 9 differences over 0.3 eV between those cases, r²SCAN+rVV10 had the right sign in 8, and was off by 0.39 eV (72%) on average. The references are all one laboratory's, from growth that may not have reached equilibrium, and no compound was checked. These checks, and any counts of repeated searches, are from calculations in our DFT code, another code. On our DFT code's structures for 81 cases, VASP's barriers and energies differed from that code's by a mean 0.016 eV in r²SCAN+rVV10 (1.4% of their mean size), by 0.009 eV or less in HSE06-D3(BJ) and RPBE (under 1%), and by 0.031 eV in rev-vdW-DF2 (3%). In the 38 quickest of 64 cases that were repeated whole, r²SCAN+rVV10's values differed by a median 0.013 eV (1%). But three of those searches ended with another path or site, and had values up to fourfold, or 1.5 eV, apart.", "In our DFT code, a finer k-mesh moved barriers and reaction energies by under 0.01 eV on average (under 1%), and by 0.17 eV at most.", "Segregation energies can depend more on the k-mesh than that average, where the dopant gives a carrier. A dopant can also give its carrier to the surface's own states, and its energy then needn't have levelled off by the deep reference's layer. Those tests were in our DFT code.", "Energies are electronic ones, extrapolated to no smearing, with no zero-point, thermal or entropy terms and no spin–orbit coupling. They hold for this slab and coverage, and the slab's size wasn't varied for this case."], "doubts": ["Some of these results are doubtful; see the notes after them."], "values": [{"quantity": "segregation energy to the second atomic layer, with further reactions", "definition": "The neutral slab's energy with the Sb atom there, less that with it in the sixth atomic layer, so it's negative where the shallower site is favoured. There is one Sb atom to 100 Å² of the face, so neither state is the dilute bulk's. Where a layer has several such sites, the lowest counts. It isn't that of the equation as written, since other bonds have changed too (in the state “Sb in the second atomic layer”, Al1–H146, Al2–H150, Al5–H145, Al8–H149, Al9–H144 and Al10–H142 formed, and Al2–H142, Al8–H145, Al9–H146 and Sb17–Al29 parted).", "eV": {"r²SCAN+rVV10": -6.48, "HSE06-D3(BJ)": -5.76, "rev-vdW-DF2": -6.13, "RPBE": -6.47}, "agreement": "The slab's 3 methods with dispersion agree on the sign, and span 0.72 eV, or 11% of r²SCAN+rVV10's value. RPBE, without dispersion, has the same sign as r²SCAN+rVV10."}, {"quantity": "segregation energy to the fourth atomic layer", "definition": "The neutral slab's energy with the Sb atom there, less that with it in the sixth atomic layer, so it's negative where the shallower site is favoured. There is one Sb atom to 100 Å² of the face, so neither state is the dilute bulk's. Where a layer has several such sites, the lowest counts.", "eV": {"r²SCAN+rVV10": -0.91, "HSE06-D3(BJ)": -0.84, "rev-vdW-DF2": -0.89, "RPBE": -0.95}, "agreement": "The slab's 3 methods with dispersion agree on the sign, and span 0.07 eV, or 8% of r²SCAN+rVV10's value. RPBE, without dispersion, has the same sign as r²SCAN+rVV10."}], "notes": ["HSE06-D3(BJ)'s exact exchange is on VASP's coarser grid (PRECFOCK = Fast). "], "states": {"about": "All of these are r²SCAN+rVV10's, unless a key names another method. An atom's number is its place in the cell, and a bonded neighbour is any atom within about 1.3 times the sum of the covalent radii, which at a saddle can be a mere contact. A slab's gap and edges are those of the whole thin slab at its k-points, surface states and underside included, so they aren't the material's own. Those points omit Γ, so they can overstate even the slab's gap, and serve only to compare states. The dipole is the whole cell's, and is positive where its positive end is on top. Bader's charges are from VASP's smooth valence density, in basins that critic2 found, and in tests lay up to 0.23 e from those of our DFT code (about 6% of Si's, and 10% of H's). ", "each": [{"state": "Sb in the second atomic layer", "formula": "Al₆₀B₃SbN₅₉H₁₈F₉", "forms_relaxed_by_dft": 2, "bonded_neighbours_Å": {"Sb17": "Al7 2.60, Al3 2.61, Al6 2.62"}, "bader_charges_e": {"Sb17": -1.64}, "gap_eV": {"r²SCAN+rVV10": 2.54, "HSE06-D3(BJ)": 2.97}, "band_edges_from_the_vacuum_eV": {"r²SCAN+rVV10": {"highest_filled": -6.99, "lowest_empty": -4.45}, "HSE06-D3(BJ)": {"highest_filled": -7.2, "lowest_empty": -4.23}}, "dipole_e_Å": -0.23, "positions_Å": "Al3 0.61 1.21 18.90; Al6 4.02 3.18 18.90; Al7 0.61 4.99 18.89; Sb17 1.78 3.11 20.25"}, {"state": "Sb in the fourth atomic layer", "formula": "Al₆₀B₃SbN₅₉H₁₈F₉", "forms_relaxed_by_dft": 2, "bonded_neighbours_Å": {"Sb37": "Al25 2.40, Al35 2.40, Al28 2.40, Al49 2.40, Al1 2.69"}, "bader_charges_e": {"Sb37": -2.14}, "gap_eV": {"r²SCAN+rVV10": 3.05, "HSE06-D3(BJ)": 3.64}, "band_edges_from_the_vacuum_eV": {"r²SCAN+rVV10": {"highest_filled": -7.5, "lowest_empty": -4.44}, "HSE06-D3(BJ)": {"highest_filled": -7.82, "lowest_empty": -4.17}}, "dipole_e_Å": -0.49, "positions_Å": "Al1 3.58 0.00 18.18; Al25 1.35 0.00 16.37; Al28 4.70 1.93 16.37; Al35 4.70 -1.93 16.37; Sb37 3.58 0.00 15.49; Al49 3.58 0.00 13.09"}, {"state": "Sb in the sixth atomic layer", "formula": "Al₆₀B₃SbN₅₉H₁₈F₉", "forms_relaxed_by_dft": 2, "bonded_neighbours_Å": {"Sb64": "Al76 2.35, Al49 2.36, Al54 2.36, Al52 2.36, Al28 2.97"}, "bader_charges_e": {"Sb64": -2.1}, "gap_eV": {"r²SCAN+rVV10": 3.53, "HSE06-D3(BJ)": 4.12}, "band_edges_from_the_vacuum_eV": {"r²SCAN+rVV10": {"highest_filled": -7.81, "lowest_empty": -4.28}, "HSE06-D3(BJ)": {"highest_filled": -8.12, "lowest_empty": -4.0}}, "dipole_e_Å": -0.46, "positions_Å": "Al28 4.51 1.60 16.08; Al49 3.36 -0.39 13.88; Al52 6.71 1.55 13.82; Al54 3.36 3.49 13.82; Sb64 4.47 1.53 13.10; Al76 4.48 1.55 10.75"}]}, "notes_on_the_results": {"doubts": ["As DFT relaxed the state “Sb in the second atomic layer”, Al1–H146, Al2–H150, Al5–H145, Al8–H149, Al9–H144 and Al10–H142 formed, and Al2–H142, Al8–H145, Al9–H146 and Sb17–Al29 parted.", "The slab is bonded otherwise in the state “Sb in the second atomic layer” than in “Sb in the sixth atomic layer” (Al1–H146, Al3–H150, Al5–H145, Al6–H149, Al7–H144 and Al10–H142 formed, and Al3–H145, Al6–H146, Al7–H142, Sb17–Al29 and Al28–N64 parted), so the energy between them includes that rebuilding.", "The slab is bonded otherwise in the state “Sb in the fourth atomic layer” than in “Sb in the sixth atomic layer” (Al28–N64 parted), so the energy between them includes that rebuilding."]}, "run_times": ["r²SCAN+rVV10 relaxation in VASP, with the learned potential PET-MAD choosing the steps, 6 runs (150 atoms): 1,309 to 10,603 s each on 32 vCPUs (AMD EPYC, Intel Xeon).", "r²SCAN+rVV10 single point in VASP, after a rough start in RPBE, 6 runs (150 atoms): 407 to 1,448 s each on 32 vCPUs (AMD EPYC, Intel Xeon).", "rev-vdW-DF2 single point in VASP, after a rough start in RPBE, 3 runs (150 atoms): 453 to 1,450 s each on 16 vCPUs (AMD EPYC, Intel Xeon).", "RPBE single point in VASP, after a rough start in RPBE, 3 runs (150 atoms): 455 to 1,045 s each on 16 vCPUs (AMD EPYC, Intel Xeon).", "HSE06-D3(BJ) single point in VASP, after a rough start in RPBE, 3 runs (150 atoms): 3,185 to 15,471 s each on 32 vCPUs (AMD EPYC)."]}